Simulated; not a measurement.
{"material": "amorphous Al₀.₅B₀.₅O₀.₉₁N₀.₃₉ on 4H-SiC", "family": "amorphous insulators on GaN and silicon carbide", "design": {"channel": "4H-SiC", "host": "B", "guest": "Al", "share": 0.5, "nitrogen": 0.3}, "what": "one cell of amorphous Al₀.₅B₀.₅O₀.₉₁N₀.₃₉", "formula": "Al29B29N22O54", "method": "Quenched from the melt with the learned potential PET-MAD, which also gave the vibrations, and relaxed with its cell in r²SCAN (our DFT code). The gap with vibrations is from one snapshot, so its difference from the gap at rest is noisy. A gap is at Γ. It passes over one filled level for every 20 anions, and up to as many empty ones that are spread over fewer than ten atoms. The optical permittivity is from r²SCAN in VASP.", "check_against_measurements": {"summary": "Barriers for holes were compared with 18 photoemission values from three groups, mostly of simple oxides on GaN. A change of insulator within one group's values was 0.63 eV off, against 1.03 eV for predicting no change, but among the metal oxides alone it was hardly better than predicting no change. Barriers for electrons failed the same check (1.6 eV off, no better than no change), and oxynitrides, the interface's own dipole and the other properties are unchecked.", "properties": {"barrier for holes": {"bar": "missed, with an error in a change of 0.63 eV, where 0.5 was allowed and predicting no change gives 1.03", "least_change_taken_as_resolved": "0.65 eV"}}, "failed": {"barrier for electrons": "an error in a change of 1.63 eV, against a bar of 0.50 and 1.60 for predicting no change"}}, "known_limit": "Against 12 measured cases on GaN and SiC, ten of this method's conduction edges were within about 0.8 eV, as often high as low. MgO's was about 3 eV too low, and that of an oxide of Al and Ti 1.5 eV too high. So a change in the barrier for electrons between insulators was no better than predicting none.", "caveats": ["By our own rule, a cell is partly crystallised if its cations' strongest Bragg peak is over half a perfect crystal's. Glassy ones have 0.15 to 0.4 of it, and some lie between.", "The hybrid's gaps of these glasses can miss those of real films by about 2 eV either way. Silica's is 9.9 eV against a measured 8.9 (Afanas'ev and Stesmans, 2000), and MgO's barriers on GaN are 2.3 eV for holes and 0.1 for electrons, against a measured 1.2 and 2.8 (Supardan and colleagues, 2019)."], "quench_ps": 14.1, "partly_crystallised": false, "density_g_cm3": 2.194, "optical_permittivity_zz": 2.627, "gap_ev": {"r2scan": 4.324, "hse06": 5.25, "dielectric_dependent_pbe0": 7.137, "dielectric_dependent_pbe0_with_vibrations": 6.89}, "cations": {"Al": {"anions_around": 4.207, "median_bond_angstrom": 1.816}, "B": {"anions_around": 2.759, "median_bond_angstrom": 1.388}}, "largest_force_left_ev_angstrom": 0.031, "structure_from_learned_potential": {"lattice_angstrom": [[11.943, 0.0, 0.0], [0.0, 11.943, 0.0], [0.0, 0.0, 11.943]], "sites_fractional": [["B", 0.3606, 0.9321, 0.4312], ["O", 0.0358, 0.1093, 0.8368], ["O", 0.1013, 0.3996, 0.5889], ["B", 0.2777, 0.0194, 0.2657], ["Al", 0.6355, 0.1915, 0.0818], ["O", 0.6203, 0.1033, 0.2007], ["O", 0.5731, 0.8415, 0.6425], ["N", 0.9849, 0.5824, 0.0934], ["O", 0.8798, 0.7811, 0.2346], ["N", 0.3275, 0.4728, 0.6122], ["B", 0.6609, 0.6422, 0.2811], ["O", 0.5328, 0.9136, 0.2716], ["B", 0.8325, 0.0818, 0.0176], ["Al", 0.131, 0.8904, 0.4137], ["Al", 0.4568, 0.4218, 0.5666], ["O", 0.6282, 0.4548, 0.7957], ["B", 0.0635, 0.0393, 0.9246], ["B", 0.3883, 0.985, 0.7658], ["B", 0.9898, 0.0802, 0.7349], ["O", 0.7997, 0.5289, 0.1222], ["B", 0.5608, 0.8714, 0.5372], ["B", 0.1893, 0.6431, 0.835], ["O", 0.5841, 0.1632, 0.386], ["O", 0.8945, 0.7923, 0.7977], ["B", 0.0693, 0.6181, 0.3765], ["Al", 0.6808, 0.5266, 0.492], ["N", 0.2098, 0.5535, 0.7622], ["Al", 0.5619, 0.569, 0.7179], ["B", 0.1504, 0.3502, 0.0526], ["N", 0.017, 0.3547, 0.7785], ["Al", 0.0174, 0.8115, 0.2387], ["O", 0.2909, 0.8937, 0.9705], ["O", 0.1703, 0.2786, 0.144], ["N", 0.7801, 0.1689, 0.316], ["N", 0.4174, 0.6052, 0.754], ["Al", 0.0094, 0.2914, 0.6368], ["O", 0.929, 0.7721, 0.5668], ["B", 0.4387, 0.2418, 0.9557], ["O", 0.0867, 0.811, 0.1083], ["O", 0.9191, 0.9849, 0.732], ["N", 0.1561, 0.5897, 0.4581], ["Al", 0.3115, 0.2313, 0.1664], ["O", 0.6288, 0.5482, 0.0117], ["O", 0.9784, 0.5874, 0.7098], ["N", 0.393, 0.5058, 0.1022], ["N", 0.6521, 0.1744, 0.7916], ["O", 0.4682, 0.3493, 0.4379], ["O", 0.6877, 0.9213, 0.839], ["B", 0.0329, 0.3278, 0.884], ["Al", 0.084, 0.4812, 0.7167], ["B", 0.394, 0.7022, 0.814], ["N", 0.0961, 0.7422, 0.3576], ["N", 0.0087, 0.1387, 0.6333], ["B", 0.4062, 0.423, 0.1753], ["Al", 0.8976, 0.6389, 0.5991], ["Al", 0.6035, 0.811, 0.7809], ["O", 0.6877, 0.1582, 0.579], ["Al", 0.0417, 0.1927, 0.1059], ["Al", 0.9763, 0.8531, 0.6753], ["B", 0.775, 0.813, 0.2098], ["O", 0.2196, 0.7913, 0.516], ["O", 0.5409, 0.9534, 0.0203], ["N", 0.3979, 0.3368, 0.2437], ["B", 0.3772, 0.3524, 0.3647], ["O", 0.0329, 0.1348, 0.2417], ["N", 0.2937, 0.9432, 0.7278], ["O", 0.8918, 0.3246, 0.5547], ["Al", 0.7037, 0.5584, 0.883], ["Al", 0.6099, 0.9546, 0.1544], ["O", 0.6395, 0.8792, 0.4501], ["O", 0.0973, 0.0733, 0.0304], ["O", 0.4774, 0.0204, 0.8101], ["Al", 0.0989, 0.6707, 0.0475], ["Al", 0.1706, 0.9293, 0.0581], ["O", 0.7487, 0.9119, 0.1583], ["Al", 0.5078, 0.6087, 0.1012], ["Al", 0.5689, 0.312, 0.7782], ["N", 0.0813, 0.9652, 0.5405], ["N", 0.0943, 0.6786, 0.8954], ["O", 0.7039, 0.306, 0.1258], ["O", 0.2741, 0.3774, 0.4012], ["O", 0.5312, 0.1722, 0.9839], ["O", 0.9851, 0.5564, 0.3371], ["B", 0.0132, 0.0587, 0.3169], ["B", 0.6838, 0.5375, 0.1168], ["O", 0.8863, 0.0007, 0.9594], ["B", 0.6749, 0.1595, 0.6847], ["O", 0.8863, 0.1601, 0.0854], ["Al", 0.433, 0.8514, 0.9928], ["Al", 0.2071, 0.8589, 0.8412], ["N", 0.8459, 0.5876, 0.9246], ["B", 0.6574, 0.1438, 0.3065], ["B", 0.172, 0.7067, 0.4532], ["B", 0.5489, 0.9002, 0.3787], ["O", 0.0966, 0.9302, 0.9115], ["Al", 0.8255, 0.2614, 0.1897], ["O", 0.1142, 0.8279, 0.7213], ["O", 0.5331, 0.3113, 0.632], ["Al", 0.9524, 0.6602, 0.8419], ["Al", 0.6019, 0.053, 0.8985], ["O", 0.0399, 0.9468, 0.3059], ["Al", 0.8375, 0.9202, 0.8465], ["B", 0.8814, 0.5709, 0.0365], ["Al", 0.9383, 0.4986, 0.2109], ["O", 0.2822, 0.7236, 0.8425], ["O", 0.2084, 0.4437, 0.0313], ["N", 0.0563, 0.3067, 0.9911], ["O", 0.6492, 0.6683, 0.7899], ["Al", 0.1943, 0.8976, 0.6215], ["O", 0.7838, 0.5612, 0.5852], ["O", 0.2396, 0.9614, 0.1792], ["B", 0.0165, 0.0653, 0.5356], ["O", 0.7186, 0.0939, 0.0021], ["O", 0.6862, 0.7429, 0.2303], ["O", 0.931, 0.354, 0.2129], ["O", 0.3521, 0.2386, 0.0269], ["N", 0.2686, 0.9612, 0.3776], ["B", 0.3184, 0.5413, 0.7082], ["O", 0.468, 0.7883, 0.8498], ["O", 0.5575, 0.5324, 0.5761], ["N", 0.7015, 0.3739, 0.4671], ["Al", 0.2156, 0.4568, 0.5107], ["O", 0.678, 0.6257, 0.3898], ["O", 0.4663, 0.7398, 0.0733], ["Al", 0.5974, 0.2607, 0.4962], ["O", 0.3205, 0.1228, 0.2596], ["B", 0.8606, 0.1361, 0.3851], ["O", 0.4503, 0.3047, 0.8629], ["N", 0.6104, 0.5604, 0.2062], ["B", 0.7997, 0.3516, 0.5119], ["B", 0.2748, 0.5286, 0.0742], ["N", 0.4601, 0.901, 0.4697], ["N", 0.9571, 0.0939, 0.4268], ["O", 0.2337, 0.6303, 0.0882]]}, "structure_after_r2scan": {"lattice_angstrom": [[12.019, -0.145, -0.226], [-0.145, 11.785, -0.047], [-0.226, -0.047, 12.125]], "sites_fractional": [["B", 0.368, 0.924, 0.4228], ["O", 0.0362, 0.1137, 0.8325], ["O", 0.0858, 0.4019, 0.5837], ["B", 0.2871, 0.0315, 0.2629], ["Al", 0.6361, 0.1782, 0.0901], ["O", 0.6287, 0.0824, 0.203], ["O", 0.5682, 0.8362, 0.647], ["N", 0.9988, 0.5824, 0.0834], ["O", 0.8974, 0.7937, 0.209], ["N", 0.3159, 0.4616, 0.6187], ["B", 0.6641, 0.6439, 0.3025], ["O", 0.5389, 0.8929, 0.279], ["B", 0.8329, 0.0849, 0.0142], ["Al", 0.1441, 0.8999, 0.4091], ["Al", 0.4428, 0.4059, 0.5774], ["O", 0.6243, 0.448, 0.8037], ["B", 0.067, 0.0472, 0.9213], ["B", 0.3841, 0.986, 0.7702], ["B", 0.9888, 0.0813, 0.731], ["O", 0.8127, 0.5369, 0.1172], ["B", 0.5605, 0.8653, 0.5425], ["B", 0.1868, 0.6444, 0.8295], ["O", 0.5878, 0.1561, 0.3801], ["O", 0.8898, 0.7927, 0.7996], ["B", 0.0719, 0.6232, 0.3742], ["Al", 0.657, 0.5204, 0.4974], ["N", 0.2011, 0.5504, 0.7608], ["Al", 0.5519, 0.5591, 0.728], ["B", 0.1567, 0.3565, 0.0432], ["N", 0.0056, 0.3555, 0.7733], ["Al", 0.0335, 0.8177, 0.2314], ["O", 0.292, 0.892, 0.9673], ["O", 0.1743, 0.288, 0.1365], ["N", 0.7841, 0.1691, 0.3167], ["N", 0.4103, 0.5948, 0.7624], ["Al", 0.998, 0.29, 0.6328], ["O", 0.9188, 0.7781, 0.5675], ["B", 0.4426, 0.2406, 0.9633], ["O", 0.1036, 0.8163, 0.1061], ["O", 0.9136, 0.9861, 0.7303], ["N", 0.1509, 0.5957, 0.4643], ["Al", 0.3127, 0.2418, 0.1704], ["O", 0.6378, 0.5631, 0.011], ["O", 0.9703, 0.5913, 0.705], ["N", 0.404, 0.5141, 0.1029], ["N", 0.6478, 0.1684, 0.7952], ["O", 0.449, 0.3308, 0.4493], ["O", 0.6854, 0.9189, 0.8411], ["B", 0.0297, 0.3317, 0.8775], ["Al", 0.0725, 0.4823, 0.7107], ["B", 0.3901, 0.6978, 0.8134], ["N", 0.1041, 0.7478, 0.3545], ["N", 0.0084, 0.1364, 0.6297], ["B", 0.4086, 0.4379, 0.1835], ["Al", 0.8899, 0.6411, 0.5924], ["Al", 0.5998, 0.8068, 0.7831], ["O", 0.661, 0.1412, 0.5841], ["Al", 0.0415, 0.2031, 0.1028], ["Al", 0.9648, 0.8514, 0.682], ["B", 0.7867, 0.7952, 0.2201], ["O", 0.2239, 0.7999, 0.5177], ["O", 0.5411, 0.9543, 0.0192], ["N", 0.3922, 0.3556, 0.2538], ["B", 0.3642, 0.3549, 0.3709], ["O", 0.0345, 0.1446, 0.2366], ["N", 0.2874, 0.9461, 0.7325], ["O", 0.8757, 0.3156, 0.5542], ["Al", 0.7054, 0.5569, 0.8835], ["Al", 0.6009, 0.9291, 0.1555], ["O", 0.6421, 0.875, 0.4632], ["O", 0.0979, 0.083, 0.0272], ["O", 0.4763, 0.0158, 0.8153], ["Al", 0.1102, 0.6763, 0.0404], ["Al", 0.1798, 0.9387, 0.0533], ["O", 0.7239, 0.8598, 0.1507], ["Al", 0.5207, 0.6189, 0.0993], ["Al", 0.5632, 0.3027, 0.7842], ["N", 0.098, 0.9785, 0.5292], ["N", 0.0975, 0.6881, 0.889], ["O", 0.7021, 0.2976, 0.1364], ["O", 0.263, 0.3834, 0.4025], ["O", 0.5335, 0.1698, 0.9874], ["O", 0.9898, 0.5604, 0.3269], ["B", 0.0224, 0.0671, 0.3114], ["B", 0.6997, 0.5589, 0.1139], ["O", 0.8851, 0.0054, 0.9555], ["B", 0.6587, 0.1483, 0.6888], ["O", 0.8879, 0.1643, 0.083], ["Al", 0.4326, 0.8521, 0.988], ["Al", 0.2008, 0.8578, 0.8401], ["N", 0.851, 0.5837, 0.9194], ["B", 0.6623, 0.1349, 0.3066], ["B", 0.1739, 0.7132, 0.4557], ["B", 0.5539, 0.8866, 0.3858], ["O", 0.1002, 0.9374, 0.9102], ["Al", 0.8299, 0.2608, 0.1902], ["O", 0.1049, 0.8351, 0.7167], ["O", 0.5206, 0.2975, 0.6405], ["Al", 0.9522, 0.6609, 0.8386], ["Al", 0.6015, 0.0508, 0.9023], ["O", 0.0555, 0.9559, 0.2987], ["Al", 0.8336, 0.9227, 0.8448], ["B", 0.8926, 0.5722, 0.0293], ["Al", 0.9483, 0.5022, 0.2], ["O", 0.2803, 0.7251, 0.8326], ["O", 0.2218, 0.4469, 0.0206], ["N", 0.0585, 0.3145, 0.9837], ["O", 0.6458, 0.6637, 0.7908], ["Al", 0.1899, 0.9028, 0.6226], ["O", 0.7806, 0.5583, 0.5634], ["O", 0.2599, 0.9845, 0.1652], ["B", 0.025, 0.0696, 0.5293], ["O", 0.7192, 0.0913, 0.004], ["O", 0.7423, 0.7303, 0.3036], ["O", 0.9391, 0.3555, 0.201], ["O", 0.364, 0.243, 0.0394], ["N", 0.2815, 0.9582, 0.3633], ["B", 0.3092, 0.5323, 0.7128], ["O", 0.4674, 0.7836, 0.8515], ["O", 0.5457, 0.5199, 0.5897], ["N", 0.6814, 0.3662, 0.4761], ["Al", 0.2043, 0.4572, 0.5125], ["O", 0.6157, 0.6105, 0.3957], ["O", 0.4777, 0.7523, 0.0789], ["Al", 0.5812, 0.2466, 0.4979], ["O", 0.3163, 0.1419, 0.2737], ["B", 0.869, 0.1384, 0.3818], ["O", 0.4476, 0.2982, 0.8679], ["N", 0.6326, 0.5885, 0.1994], ["B", 0.782, 0.3466, 0.5167], ["B", 0.2872, 0.5349, 0.0662], ["N", 0.462, 0.888, 0.4695], ["N", 0.9683, 0.0993, 0.4193], ["O", 0.2464, 0.6376, 0.0759]]}, "run_times": ["r²SCAN and HSE06 on the channel's crystal in our DFT code (8 atoms): 8 s on 16 vCPUs (Intel Xeon).", "melt, quench and vibrations of the glass with PET-MAD, 6 runs (134 atoms): 3,518 to 6,356 s each on 4 vCPUs (AMD EPYC).", "r²SCAN relaxation of the glass in our DFT code, 6 runs (134 atoms): 129 to 418 s each on 16 vCPUs (AMD EPYC, Intel Xeon).", "levels of the glass in our DFT code, once with HSE06 and twice with dielectric-dependent PBE0, 6 runs (134 atoms): 173 to 423 s each on 16 vCPUs (AMD EPYC, Intel Xeon).", "melt and quench of the insulator on the channel with PET-MAD, 10 runs (303 atoms): 1,075 to 1,946 s each on 16 vCPUs (AMD EPYC, Intel Xeon).", "r²SCAN relaxation of the stack in our DFT code, 10 runs (399 atoms): 224 to 490 s each on 16 vCPUs (Intel Xeon)."]}